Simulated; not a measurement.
{"series": "Permittivity and gap: perovskite SrTiO₃ with n times 1 Ba for Sr, with its cations in a quasi-random order, as a (111) film at −2% biaxial strain", "what_changes": "the share", "about": "These values are gathered from the members' own records, and the series may have further members that aren't given here. A pair of members is compared in the methods that have both. The methods disagree on it if two put it in opposite orders, each by more than any stated margin, and it's otherwise too close to tell if one is within that margin. Signs are counted likewise. A percentage is null where the mean size is within the margin. Agreement between methods doesn't show that they're right.", "quantities": [{"quantity": "1000 over the static permittivity normal to the film", "methods_and_checks": [{"for": ["n = 0"], "about": "DFT in VASP at 0 K, in small ordered cells, from structures that the learned potential PET-MAD proposed. Each functional has its own relaxations. A ferroelectric cell's permittivity is that of one frozen domain. So a dopant or strain that makes it more polar can lower it here, and yet raise it at room temperature, by bringing the Curie point nearer. No such permittivity has a check against measurements. Of the checks against measurements that bear on such cells, r²SCAN+rVV10 passed 2 and missed 3, as the members' records say. Undoped SrTiO₃ is slightly ferroelectric here in r²SCAN+rVV10 and PBEsol, but not in the LDA, so a change that undoes this can raise its permittivity. The real crystal isn't polar even when cold, because of its ions' quantum motion, which is left out here."}, {"for": ["n = 1 in 4 formula units, Sr₃BaTi₄O₁₂", "n = 4 in 8 formula units, Sr₄Ba₄Ti₈O₂₄"], "about": "DFT in VASP at 0 K, in small ordered cells, from structures that the learned potential PET-MAD proposed. Each functional has its own relaxations. A ferroelectric cell's permittivity is that of one frozen domain. So a dopant or strain that makes it more polar can lower it here, and yet raise it at room temperature, by bringing the Curie point nearer. No such permittivity has a check against measurements. Of the checks against measurements that bear on such cells, r²SCAN+rVV10 passed 2 and missed 4, as the members' records say. It missed the check of changes with doping and alloying. A doped cell is one arrangement in one shape of cell, either of which can decide the sign of a change. Undoped SrTiO₃ is slightly ferroelectric here in r²SCAN+rVV10 and PBEsol, but not in the LDA, so a change that undoes this can raise its permittivity. The real crystal isn't polar even when cold, because of its ions' quantum motion, which is left out here."}], "members": [{"member": "n = 0", "note": "Its own record lists a doubt.", "r²SCAN+rVV10": 2.2, "PBEsol": 1.1, "LDA": 4.5}, {"member": "n = 1 in 4 formula units, Sr₃BaTi₄O₁₂", "note": "By formal charges, its ions' shifts give a polarisation in µC/cm² of 7 in r²SCAN+rVV10, 10.9 in PBEsol and 3.3 in the LDA. Its own record lists a doubt.", "r²SCAN+rVV10": 1.8, "PBEsol": 4.2, "LDA": 2.5}, {"member": "n = 4 in 8 formula units, Sr₄Ba₄Ti₈O₂₄", "note": "As the cell repeats, its added Ba atoms form an endless network of sites under 4 Å apart. By formal charges, its ions' shifts give a polarisation in µC/cm² of 12.7 in r²SCAN+rVV10, 14.3 in PBEsol and 0 in the LDA. In the LDA a direction is too flat to resolve, so the value may be as low as 0. Its own record lists a doubt.", "r²SCAN+rVV10": 6.8, "PBEsol": 7.5, "LDA": 0.1}], "agreement": {"margin": 0.3, "all methods": {"on_each_member's_sign": {"agree": 2, "disagree": 0, "too_close_to_tell": 1}, "on_each_pair's_order": {"agree": 0, "disagree": 3}}, "PBEsol against r²SCAN+rVV10": {"on_each_member's_sign": {"agree": 3, "disagree": 0}, "on_each_pair's_order": {"agree": 2, "disagree": 1}, "mean_difference": 0.667, "mean_absolute_difference_as_percent_of_the_mean_size": 38.9, "mean_absolute_difference_in_changes_between_members_as_percent_of_their_mean_size": 70.0}, "LDA against r²SCAN+rVV10": {"on_each_member's_sign": {"agree": 2, "disagree": 0, "too_close_to_tell": 1}, "on_each_pair's_order": {"agree": 1, "disagree": 2}, "mean_difference": -1.23, "mean_absolute_difference_as_percent_of_the_mean_size": 89.8, "mean_absolute_difference_in_changes_between_members_as_percent_of_their_mean_size": 180.0}}}, {"quantity": "1000 over the mean static permittivity", "methods_and_checks": [{"for": ["n = 0"], "about": "DFT in VASP at 0 K, in small ordered cells, from structures that the learned potential PET-MAD proposed. Each functional has its own relaxations. A ferroelectric cell's permittivity is that of one frozen domain. So a dopant or strain that makes it more polar can lower it here, and yet raise it at room temperature, by bringing the Curie point nearer. No such permittivity has a check against measurements. Of the checks against measurements that bear on such cells, r²SCAN+rVV10 passed 2 and missed 3, as the members' records say. Undoped SrTiO₃ is slightly ferroelectric here in r²SCAN+rVV10 and PBEsol, but not in the LDA, so a change that undoes this can raise its permittivity. The real crystal isn't polar even when cold, because of its ions' quantum motion, which is left out here."}, {"for": ["n = 1 in 4 formula units, Sr₃BaTi₄O₁₂", "n = 4 in 8 formula units, Sr₄Ba₄Ti₈O₂₄"], "about": "DFT in VASP at 0 K, in small ordered cells, from structures that the learned potential PET-MAD proposed. Each functional has its own relaxations. A ferroelectric cell's permittivity is that of one frozen domain. So a dopant or strain that makes it more polar can lower it here, and yet raise it at room temperature, by bringing the Curie point nearer. No such permittivity has a check against measurements. Of the checks against measurements that bear on such cells, r²SCAN+rVV10 passed 2 and missed 4, as the members' records say. It missed the check of changes with doping and alloying. A doped cell is one arrangement in one shape of cell, either of which can decide the sign of a change. Undoped SrTiO₃ is slightly ferroelectric here in r²SCAN+rVV10 and PBEsol, but not in the LDA, so a change that undoes this can raise its permittivity. The real crystal isn't polar even when cold, because of its ions' quantum motion, which is left out here."}], "members": [{"member": "n = 0", "note": "Its own record lists a doubt.", "r²SCAN+rVV10": 3.4, "PBEsol": 1.8, "LDA": 5.3}, {"member": "n = 1 in 4 formula units, Sr₃BaTi₄O₁₂", "note": "By formal charges, its ions' shifts give a polarisation in µC/cm² of 7 in r²SCAN+rVV10, 10.9 in PBEsol and 3.3 in the LDA. Its own record lists a doubt.", "r²SCAN+rVV10": 2.9, "PBEsol": 4.5, "LDA": 3.5}, {"member": "n = 4 in 8 formula units, Sr₄Ba₄Ti₈O₂₄", "note": "As the cell repeats, its added Ba atoms form an endless network of sites under 4 Å apart. By formal charges, its ions' shifts give a polarisation in µC/cm² of 12.7 in r²SCAN+rVV10, 14.3 in PBEsol and 0 in the LDA. In the LDA a direction is too flat to resolve, so the value may be as low as 0. Its own record lists a doubt.", "r²SCAN+rVV10": 6.5, "PBEsol": 6.8, "LDA": 0.2}], "agreement": {"margin": 0.3, "all methods": {"on_each_member's_sign": {"agree": 2, "disagree": 0, "too_close_to_tell": 1}, "on_each_pair's_order": {"agree": 0, "disagree": 3}}, "PBEsol against r²SCAN+rVV10": {"on_each_member's_sign": {"agree": 3, "disagree": 0}, "on_each_pair's_order": {"agree": 2, "disagree": 1}, "mean_difference": 0.1, "mean_absolute_difference_as_percent_of_the_mean_size": 27.3, "mean_absolute_difference_in_changes_between_members_as_percent_of_their_mean_size": 88.9}, "LDA against r²SCAN+rVV10": {"on_each_member's_sign": {"agree": 2, "disagree": 0, "too_close_to_tell": 1}, "on_each_pair's_order": {"agree": 1, "disagree": 2}, "mean_difference": -1.27, "mean_absolute_difference_as_percent_of_the_mean_size": 68.8, "mean_absolute_difference_in_changes_between_members_as_percent_of_their_mean_size": 227.8}}}, {"quantity": "the permittivity between fields of ±1 MV/cm normal to the film", "methods_and_checks": [{"for": ["n = 0"], "about": "DFT in VASP at 0 K, in small ordered cells, from structures that the learned potential PET-MAD proposed. Each functional has its own relaxations. Of the checks against measurements that bear on such cells, r²SCAN+rVV10 passed none and missed 1, as the members' records say."}, {"for": ["n = 1 in 4 formula units, Sr₃BaTi₄O₁₂", "n = 4 in 8 formula units, Sr₄Ba₄Ti₈O₂₄"], "about": "DFT in VASP at 0 K, in small ordered cells, from structures that the learned potential PET-MAD proposed. Each functional has its own relaxations. Of the checks against measurements that bear on such cells, r²SCAN+rVV10 passed none and missed 1, as the members' records say. A doped cell is one arrangement in one shape of cell, either of which can decide the sign of a change."}], "members": [{"member": "n = 0", "note": "Its own record lists a doubt.", "r²SCAN+rVV10": 223.0, "PBEsol": 252.0, "LDA": 175.0}, {"member": "n = 1 in 4 formula units, Sr₃BaTi₄O₁₂", "note": "The field switches it in r²SCAN+rVV10 and PBEsol. Its own record lists a doubt.", "r²SCAN+rVV10": 299.0, "PBEsol": 330.0, "LDA": 249.0}, {"member": "n = 4 in 8 formula units, Sr₄Ba₄Ti₈O₂₄", "note": "As the cell repeats, its added Ba atoms form an endless network of sites under 4 Å apart. The field switches it in r²SCAN+rVV10 and PBEsol. Its own record lists a doubt.", "r²SCAN+rVV10": 333.0, "PBEsol": 352.0, "LDA": 285.0}], "agreement": {"margin": 8.5, "all methods": {"on_each_member's_sign": {"agree": 3, "disagree": 0}, "on_each_pair's_order": {"agree": 3, "disagree": 0}}, "PBEsol against r²SCAN+rVV10": {"on_each_member's_sign": {"agree": 3, "disagree": 0}, "on_each_pair's_order": {"agree": 3, "disagree": 0}, "mean_difference": 26.3, "mean_absolute_difference_as_percent_of_the_mean_size": 9.2, "mean_absolute_difference_in_changes_between_members_as_percent_of_their_mean_size": 10.9}, "LDA against r²SCAN+rVV10": {"on_each_member's_sign": {"agree": 3, "disagree": 0}, "on_each_pair's_order": {"agree": 3, "disagree": 0}, "mean_difference": -48.7, "mean_absolute_difference_as_percent_of_the_mean_size": 17.1, "mean_absolute_difference_in_changes_between_members_as_percent_of_their_mean_size": 1.8}}}, {"quantity": "the gap, in eV", "methods_and_checks": [{"for": ["n = 0"], "about": "DFT in VASP at 0 K, in small ordered cells, from structures that the learned potential PET-MAD proposed. Each functional has its own relaxations, but for the hybrids and any G₀W₀, which are on the r²SCAN+rVV10 structures. Of the checks against measurements that bear on such cells, HSE06 passed 1 and missed none, as the members' records say."}, {"for": ["n = 1 in 4 formula units, Sr₃BaTi₄O₁₂", "n = 4 in 8 formula units, Sr₄Ba₄Ti₈O₂₄"], "about": "DFT in VASP at 0 K, in small ordered cells, from structures that the learned potential PET-MAD proposed. Each functional has its own relaxations, but for the hybrids and any G₀W₀, which are on the r²SCAN+rVV10 structures. Of the checks against measurements that bear on such cells, HSE06 passed 1 and missed none, as the members' records say. A doped cell is one arrangement in one shape of cell, either of which can decide the sign of a change."}], "members": [{"member": "n = 0", "note": "Its own record lists a doubt.", "r²SCAN+rVV10": 2.36, "PBEsol": 1.98, "LDA": 1.99, "HSE06": 3.48, "dielectric-dependent hybrid": 3.39}, {"member": "n = 1 in 4 formula units, Sr₃BaTi₄O₁₂", "note": "Its own record lists a doubt.", "r²SCAN+rVV10": 2.27, "PBEsol": 1.94, "LDA": 1.88, "HSE06": 3.38, "dielectric-dependent hybrid": 3.28}, {"member": "n = 4 in 8 formula units, Sr₄Ba₄Ti₈O₂₄", "note": "As the cell repeats, its added Ba atoms form an endless network of sites under 4 Å apart. Its own record lists a doubt.", "r²SCAN+rVV10": 2.36, "PBEsol": 1.97, "LDA": 1.79, "HSE06": 3.46, "dielectric-dependent hybrid": 3.37}], "agreement": {"margin": 0.02, "all methods": {"on_each_member's_sign": {"agree": 3, "disagree": 0}, "on_each_pair's_order": {"agree": 1, "disagree": 1, "too_close_to_tell": 1}}, "PBEsol against r²SCAN+rVV10": {"on_each_member's_sign": {"agree": 3, "disagree": 0}, "on_each_pair's_order": {"agree": 2, "disagree": 0, "too_close_to_tell": 1}, "mean_difference": -0.367, "mean_absolute_difference_as_percent_of_the_mean_size": 15.7, "mean_absolute_difference_in_changes_between_members_as_percent_of_their_mean_size": 66.7}, "LDA against r²SCAN+rVV10": {"on_each_member's_sign": {"agree": 3, "disagree": 0}, "on_each_pair's_order": {"agree": 1, "disagree": 1, "too_close_to_tell": 1}, "mean_difference": -0.443, "mean_absolute_difference_as_percent_of_the_mean_size": 19.0, "mean_absolute_difference_in_changes_between_members_as_percent_of_their_mean_size": 222.2}, "HSE06 against r²SCAN+rVV10": {"on_each_member's_sign": {"agree": 3, "disagree": 0}, "on_each_pair's_order": {"agree": 2, "disagree": 0, "too_close_to_tell": 1}, "mean_difference": 1.11, "mean_absolute_difference_as_percent_of_the_mean_size": 47.6, "mean_absolute_difference_in_changes_between_members_as_percent_of_their_mean_size": 22.2}, "dielectric-dependent hybrid against r²SCAN+rVV10": {"on_each_member's_sign": {"agree": 3, "disagree": 0}, "on_each_pair's_order": {"agree": 2, "disagree": 0, "too_close_to_tell": 1}, "mean_difference": 1.02, "mean_absolute_difference_as_percent_of_the_mean_size": 43.6, "mean_absolute_difference_in_changes_between_members_as_percent_of_their_mean_size": 22.2}}}]}